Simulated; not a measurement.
{"formula": "CrV2S4", "space_group": "C2/m", "property": "Bader charges", "method": {"name": "r²SCAN, with Bader's analysis of the density", "program": "our DFT code", "known_error": "In our tests on over 100 crystals, our DFT code's and VASP's mean charges of an element differed by 0.01 e in the median, and by about 0.3 e at most, in perchlorates, where our DFT code's match a calculation with all the electrons."}, "notes": ["A Bader charge is not an oxidation state: in a salt it's usually smaller, and in an alloy it also counts how the atoms share the space.", "Our own script averages the atoms' charges, and gives any maximum of the density on a bond between two like atoms of a non-metal or metalloid to those atoms.", "Electrons between the atoms, as in an electride, count as an atom's unless the density has a maximum there.", "The remaining notes are on the crystal's structure and ground state.", "r²SCAN can give a metal moments that are too large, or that the real one lacks, and can choose the wrong order."], "caution": "The crystal's structure or ground state is in some doubt; see the notes after the results.", "structure": {"cell": {"a": 12.551, "b": 3.399, "c": 6.001, "beta": 116.35}, "sites": [["Cr", "2a", 0, 0, 0], ["V", "4i", 0.2615, 0, 0.2997], ["S", "4i", 0.1137, 0, 0.4436], ["S", "4i", 0.3672, 0, 0.0262]], "relaxed_in": "r²SCAN", "starting_structure": "a calculated one from the Materials Project"}, "values": {"mean_charges_e": {"Cr": 1.37, "V": 1.43, "S": -1.06}, "mean_basin_volumes_Å3": {"Cr": 9.6, "V": 9.7, "S": 21.4}}, "ground_state": {"method": "r²SCAN", "program": "our DFT code", "energy_above_hull_meV_per_atom": 16, "magnetic_order": "antiferromagnetic"}, "notes_on_the_results": {"notes": ["The remaining notes are on the crystal's structure and ground state.", "In its magnetic order, a distortion strains the crystal by up to 0.5% and shifts atoms by up to 0.02 Å, which is averaged out in the structure that is given.", "The ground state's bands, in r²SCAN, touch or overlap only slightly, and that functional can close a real gap."]}, "run_times": {"this_property": ["Our DFT code, r²SCAN single point with Bader charges (14 atoms, 432 k-points, spin-polarised): 58 s on 16 vCPUs (AMD EPYC)."]}}